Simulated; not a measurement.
{"formula": "Ba2RhCu", "space_group": "P6_3/mmc", "property": "optical response and colour of a metal", "method": {"name": "r²SCAN+rVV10", "program": "dft", "known_error": "In our tests on 21 metals, its reflectance near 633 nm missed the measured one by 4 percentage points in the median, but by 19 to 28 in copper, TiN and AuAl₂, and in an earlier test by 38 in VN."}, "notes": ["The spectrum is that of independent particles, without local fields or spin–orbit coupling. The free electrons' damping isn't calculated, but taken as 0.1 eV. The transitions between bands are smeared by 0.1 eV, and their lifetimes, which would smooth peaks and dips, are left out.", "A reflectance is a flat surface's at normal incidence, and the colour is that of its mirror reflection in daylight. They and ε are means over polarisations. The film is free-standing and has that mean ε, and the sunlight is AM1.5G. The sphere is far smaller than the wavelength, and a value for a range is a mean over photon energy.", "r²SCAN+rVV10 puts the filled d bands of Cu too high, so any transitions from them begin too low, in a true metal by some tenths of an eV. Local fields would change ε most for light polarised perpendicular to its layers.", "The lowest plasmon is taken as the first energy at which ε₁ rises through zero with an ε₂ under 2, or under 5 if that zero is sharp. The strongest peak of energy loss can lie far higher."], "values": {"unscreened_plasma_energy_of_free_electrons_eV": 2.02, "least_unscreened_plasma_energy_over_polarisations_eV": 1.76, "polarisation_of_plasmon_and_onset": "along c", "lowest_plasmon_eV": 7.56, "interband_onset_eV": null, "reflectance_percent": {"450 nm": 47, "550 nm": 45, "633 nm": 40, "650 nm": 40}, "permittivity_at_633_nm": {"ε1": 3.4, "ε2": 12}, "interband_ε2": {"0.5 eV": 49, "0.75 eV": 34, "1 eV": 22, "1.25 eV": 11, "1.5 eV": 12, "2 eV": 12, "3 eV": 7.4, "5 eV": 3.1}, "colour_CIELAB": {"L*": 72, "a*": -2, "b*": -2, "C*": 3}, "sunlight_absorbed_by_an_opaque_piece_percent": 52, "daylight_through_a_10_nm_film_percent": 33, "width_of_hyperbolic_range_eV": 0.0, "absorption_of_a_small_sphere_in_water_um2_per_um3": {"400 to 700 nm": 20, "700 to 1350 nm": 9.6}, "mean_interband_ε2_from_800_to_2500_nm": 24}, "structure": {"cell": {"a": 4.369, "c": 16.724}, "sites": [["Ba", "4f", "1/3", "2/3", 0.6289], ["Rh", "2b", 0, 0, 0.25], ["Cu", "2c", "1/3", "2/3", 0.25]], "relaxed_in": "r²SCAN+rVV10", "starting_structure": "a calculated one from the Open Quantum Materials Database"}, "ground_state": {"method": "r²SCAN+rVV10", "program": "dft", "energy_above_hull_meV_per_atom": 0, "magnetic_order": "none"}, "notes_on_the_results": {"notes": ["The free electrons' plasma energy is 2.02 eV (1.8 across c and 2.5 along c). The plasmon is given for light polarised along c, where the crystal conducts best. That polarisation's ε₁ first rises through zero at 1.35 eV, but with an ε₂ of 6.9 that is too damped to count as a plasmon. The lowest zero that is sharp, or has little loss, is the plasmon at 7.56 eV. By axis, the lowest plasmons are: 6.36 eV (a zero at 0.19 eV is too damped) across c and 7.56 eV (a zero at 1.35 eV is too damped) along c.", "Up to 8 eV, the mean ε₂ of the transitions between bands has local peaks of 50 at 0.5 eV and 14 at 2.2 eV. For light polarised along c, the ε₂ of the transitions between bands is already over 1 at 0.3 eV, the lowest energy that is looked at, so no onset is given. A clear window, in which it stays under 1 just above the plasmon, is looked for only where the plasmon lies under 5 eV.", "At 633 nm, by axis, ε is 2.6 + 14i across c and 5.0 + 7.4i along c. Depending on the polarisation, it reflects 45% across c and 31% along c, a contrast of 15 points by the unrounded values.", "Between 0.5 and 5 eV, a small sphere of it in water absorbs with its most prominent peak at 4.53 eV, where its cross-section for each volume is 130 μm² per μm³ and ε is −2.3 + 2.4i for the polarisation that absorbs most. The sphere's plasmon needs ε₁ near −3.5 and a small ε₂.", "From 2.28 eV to 3.58 eV, ε₁ is negative for one polarisation and positive for another, and that is the widest of several such stretches. But to count as hyperbolic it has to be larger in size than ε₂ in both, and no such range is 0.05 eV wide. Within that stretch it comes nearest at 3.04 eV, where ε is −5.7 + 7.7i across c and 4.5 + 5.9i along c."]}, "run_times": {"this_property": ["r²SCAN+rVV10 single point with independent-particle optics (8 atoms, 300 k-points, 161 bands, k·p interpolation between the k-points): 86 s on 4 vCPUs (AMD EPYC)."]}}